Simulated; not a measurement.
{"formula": "Ca2Ta2O7", "space_group": "Cmc2_1", "property": "electronic permittivity and Born charges", "method": {"name": "HSE06 perturbation theory, with the ions held, on the structure from r²SCAN", "program": "dft", "known_error": "In our tests of HSE06 on 19 crystals without moments, the electronic permittivity was typically 2% from the measured one, and at worst 35% too low."}, "notes": ["The indices and the reflectance, at normal incidence, hold well below the gap and above the vibrations, and the polarisability is by Clausius and Mossotti's relation. A single permittivity is a mean over directions, and the single index and the reflectance follow from the mean electronic permittivity. The principal indices are listed lowest first, and the birefringence is their spread.", "Tensors have x along a and y in the plane of a and b, and a Born tensor is that of the atom at its site's listed position, with a row for each direction of the field. An element's sites are numbered in the structure's order.", "The structure's stability wasn't tested in HSE06.", "The values leave out spin–orbit coupling.", "The remaining notes are on the crystal's structure and ground state.", "In a wide-gap oxide of Ti, V, Nb, Ta, Mo or W, the gap in r²SCAN is typically 0 to 15% below the measured edge of absorption, by our tests."], "caution": "Some of these results are doubtful; see the notes after them.", "structure": {"cell": {"a": 3.902, "b": 26.639, "c": 5.546}, "sites": [["Ca", "4a", 0, 0.0557, 0], ["Ca", "4a", 0, 0.2164, 0.4353], ["Ta", "4a", 0, 0.34, 0.4627], ["Ta", "4a", 0, 0.4458, 0.9771], ["O", "4a", 0, 0.0443, 0.4724], ["O", "4a", 0, 0.148, 0.9757], ["O", "4a", 0, 0.2864, 0.6836], ["O", "4a", 0, 0.2981, 0.194], ["O", "4a", 0, 0.3906, 0.766], ["O", "4a", 0, 0.4104, 0.2812], ["O", "4a", 0, 0.488, 0.6679]], "relaxed_in": "r²SCAN", "starting_structure": "a guess, made by putting other elements into another crystal's structure, and relaxing or resizing it with learned potentials"}, "values": {"electronic_permittivity": 3.92, "refractive_index": 1.98, "principal_refractive_indices": [1.947, 1.989, 2.001], "birefringence": 0.054, "reflectance_below_the_gap": 0.108, "electronic_polarisability_Å3_per_formula_unit": 17.0, "electronic_permittivity_tensor": [[4.0, 0, 0], [0, 3.79, 0], [0, 0, 3.96]], "born_charges_e": [{"site": "Ca1", "mean": 2.4, "tensor": [[2.59, 0, 0], [0, 2.15, -0.16], [0, -0.16, 2.46]]}, {"site": "Ca2", "mean": 2.61, "tensor": [[2.46, 0, 0], [0, 2.76, 0.2], [0, 0.03, 2.6]]}, {"site": "Ta1", "mean": 6.55, "tensor": [[7.12, 0, 0], [0, 6.52, 0.51], [0, -0.32, 6.0]]}, {"site": "Ta2", "mean": 6.9, "tensor": [[7.27, 0, 0], [0, 5.9, -0.28], [0, 0.62, 7.55]]}, {"site": "O1", "mean": -2.84, "tensor": [[-5.53, 0, 0], [0, -1.31, -0.05], [0, 0.08, -1.67]]}, {"site": "O2", "mean": -2.8, "tensor": [[-5.49, 0, 0], [0, -1.67, 0.11], [0, -0.07, -1.24]]}, {"site": "O3", "mean": -2.39, "tensor": [[-1.66, 0, 0], [0, -2.99, 0.86], [0, 1.01, -2.51]]}, {"site": "O4", "mean": -2.27, "tensor": [[-1.57, 0, 0], [0, -2.41, -1.04], [0, -1.06, -2.83]]}, {"site": "O5", "mean": -2.65, "tensor": [[-1.5, 0, 0], [0, -3.16, -1.78], [0, -1.79, -3.3]]}, {"site": "O6", "mean": -2.74, "tensor": [[-1.73, 0, 0], [0, -2.78, 1.4], [0, 1.67, -3.7]]}, {"site": "O7", "mean": -2.77, "tensor": [[-1.97, 0, 0], [0, -3.0, 1.34], [0, 1.57, -3.35]]}]}, "ground_state": {"method": "r²SCAN", "program": "dft", "energy_above_hull_meV_per_atom": 20, "magnetic_order": "none"}, "notes_on_the_results": {"notes": ["Those differ slightly, which adds to the error of any difference between the runs, and can by itself fail a check.", "The field's k-mesh was a little too coarse. So HSE06's response is corrected by two thirds of the change that r²SCAN shows from that mesh to a converged one, since HSE06's electronic permittivity changed by about that share in our tests. Uncorrected, the mean electronic permittivity is 3.90.", "The remaining notes are on the crystal's structure and ground state.", "The crystal lies 20 meV per atom above another structure of this formula, one built by analogy with a form of Ca₂Nb₂O₇, in space group P2_1."]}, "run_times": {"this_property": ["HSE06 single point (22 atoms, 15 k-points): 23 s on 16 vCPUs (AMD EPYC).", "HSE06 DFPT permittivity and Born charges with their ground state (22 atoms, 15 k-points): 9.6 min on 16 vCPUs (AMD EPYC).", "r²SCAN DFPT permittivity and Born charges with their ground state (22 atoms, 15 k-points): 53 s on 16 vCPUs (AMD EPYC).", "r²SCAN DFPT permittivity and Born charges with their ground state (22 atoms, 40 k-points, further k-points of its own for the field's response): 34 s on 16 vCPUs (AMD EPYC).", "Together these used 3.1 vCPU-hours."]}}